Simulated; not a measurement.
{"title": "Later ligand exchange, on hydroxylated α-Al₂O₃(0001), with 15.3 bridging OH per nm²: first AlEt₃ monomer binds at O–H and loses Et as C₂H₆; then the grafted group loses Et as C₂H₆ to another O–H; and in this step the grafted group loses Et as C₂H₆ to another O–H", "sort": "later ligand exchange", "process": "Steps of this sort occur in a precursor's half-cycle of atomic layer deposition. These molecules and this surface are one of many combinations that were calculated for comparison, and need not be a working process.", "equation": "O–H* + (O)₂AlEt* → (O)₃Al* + C₂H₆", "notation": "A star marks what is bound to the surface. The atoms before a grafted atom count the surface's hydrogens that its ligands have taken, and it may be bonded to more. Et is ethyl.", "surface": "hydroxylated α-Al₂O₃(0001), with 15.3 bridging OH per nm², carrying the product of O–H* + AlEt₃ → O–AlEt₂* + C₂H₆, and then of O–H* + O–AlEt₂* → (O)₂AlEt* + C₂H₆. Its Al atom is bonded to two O and one OH of the face's own", "molecules": ["AlEt₃, triethylaluminium", "C₂H₆, ethane"], "series": [{"series": "on several surfaces: first AlEt₃ monomer binds at X–H and loses Et as C₂H₆; then the grafted group loses Et as C₂H₆ to another X–H; and in this step the grafted group loses Et as C₂H₆ to another X–H", "what_changes": "the surface", "here": "hydroxylated α-Al₂O₃(0001), with 15.3 bridging OH per nm²"}, {"series": "on hydroxylated α-Al₂O₃(0001), with 15.3 bridging OH per nm²: first MEt₃ binds at O–H and loses Et as C₂H₆; then the grafted group loses Et as C₂H₆ to another O–H; and in this step the grafted group loses Et as C₂H₆ to another O–H", "what_changes": "the central atom M", "here": "Al"}, {"series": "on hydroxylated α-Al₂O₃(0001), with 15.3 bridging OH per nm²: first AlL₃ binds at O–H and loses L as HL; then the grafted group loses L as HL to another O–H; and in this step the grafted group loses L as HL to another O–H", "what_changes": "the ligand L", "here": "Et"}, {"series": "on hydroxylated α-Al₂O₃(0001), with 15.3 bridging OH per nm²: AlEt₃ monomer loses one Et after another, the first as it arrives from the gas", "what_changes": "the number of ligands already lost", "here": 2}], "method": {"slab": "The slab was cut from the bulk crystal, with 4 Al–O₃–Al layers, of which the lowest is held. Each outer Al was replaced by three H. Its back is bare and relaxed. The cell has r²SCAN+rVV10's own lattice constants. For this record DFT relaxed all but the 35 held atoms of the slab's 160 (Al₅₀C₂H₂₄O₈₄), in a periodic cell of 12.58 by 12.58 Å at 120° (1.37 nm²) that is 22.5 Å high.", "dft": "Plane-wave PAW DFT in our DFT code, with a cutoff of 540 eV (around which the plane waves fade out), the Γ point alone, Gaussian smearing of 0.01 eV and a dipole correction. Each gas is one molecule in a box, at the same cutoff. Structures were converged on r²SCAN+rVV10's own forces, to 0.03 eV/Å unless a doubt says otherwise, by our optimiser, in which a learned potential only chooses the next point. Each energy is then a single point with a search for lower electronic states, magnetic ones included. The values in HSE06-D3(BJ), rev-vdW-DF2, RPBE and ωB97M-V are such single points on r²SCAN+rVV10's structures, and not those methods' own minima or saddles. RPBE has no dispersion term, so can put a state that dispersion binds, as it does a large adsorbed molecule, far too high.", "search": "Paths were searched with the potential PET-MAD (PET-MAD-S 1.6, learned from r²SCAN without spin), with D3(BJ) added. From 9 choices of reacting atoms it relaxed 209 poses with the bonds half made, tried to climb from 32 of them to saddles, and drove the bonds from 20 other starts, and found 46 paths, repeats included. The choices were of these sorts: at an OH bonded to three Al, with that group's own hydrogen; at an OH bonded to two Al, with that group's own hydrogen; at an OH bonded to three Al, with the proton of a neighbour, an OH bonded to two Al; at an OH bonded to two Al, with the proton of a neighbour, an OH bonded to two Al. A second learned potential made 179 further searches for saddles. 4 of the lowest paths were then tried in DFT. The record gives one that runs downhill from the gas if there is one, and otherwise the lowest, preferring those without side reactions. Each saddle has a negative curvature in DFT, and was followed down on both sides. A lower path, or another reaction altogether, may exist.", "zero_point_terms": "They are harmonic, from the vibrations of 14 atoms at and around the reacting bonds, with all the others held. Each is for r²SCAN+rVV10's own states, and needn't suit a method whose value is between others.", "warnings": "The optimiser's points go through the program's interface for dynamics, which can warn of a trajectory's energy whenever the search jumps to an unrelated structure. A real change of electronic state at a given structure shows against its single point, and is then listed as a doubt."}, "known_errors": ["This sort of step missed our check against measurements. Against 4 measured apparent activation energies, of silanes with silica's OH and of water with Al–CH₃, with zero-point terms added, r²SCAN+rVV10 was off by 0.27 eV on average (31% of their mean size), and too low in 2. On the same structures the error was 0.26 eV (30%) in HSE06-D3(BJ), 0.28 eV (33%) in rev-vdW-DF2, 0.48 eV (56%) in RPBE. Of 5 differences over 0.3 eV between those cases, r²SCAN+rVV10 had the right sign in 3, and was off by 0.45 eV (55%) on average. One reference was measured in supercritical CO₂, and one is our slope through two measured rates. No barrier of a metal precursor, or on a nitride, was checked. As a rough test of energies, one molecule's ligand exchanges in r²SCAN+rVV10 released this share of a whole cycle's measured heat, which includes the film's condensation: 72% for Al₂O₃.", "In 97 random steps of this kind, searched with one potential, a second search with twice the tries found a path more than 0.1 eV lower, or one with no barrier, in 16, where barriers averaged 0.9 eV. Three slower ones hadn't ended, and neither search can find a mechanism that wasn't among its routes.", "On our structures, mostly of non-metals, VASP's single points repeated 133 of r²SCAN+rVV10's barriers to 0.008 eV on average (1% of their mean size), and 159 reaction energies to 0.012 eV (1%). A finer k-mesh moved such values by under 0.01 eV on average (under 1%), and by 0.17 eV at most.", "Energies are electronic ones, extrapolated to no smearing, with no zero-point, thermal or entropy terms and no spin–orbit coupling. They hold for this slab and coverage, and the slab's size wasn't varied for this case."], "reacting_bonds": {"site_and_mechanism": "at an OH bonded to three Al, with that group's own hydrogen", "bonds_to_form": ["H141–C155"], "bonds_to_break": ["O122–H141", "Al153–C155"]}, "outcome": "One saddle was found on the path.", "values": [{"quantity": "barrier", "definition": "The energy of the saddle less that of the surface before the step.", "eV": {"r²SCAN+rVV10": 1.04, "HSE06-D3(BJ)": 1.09, "rev-vdW-DF2": 1.02, "RPBE": 1.11, "ωB97M-V": 1.21}, "agreement": "The slab's 4 methods with dispersion span 0.19 eV, or 18% of r²SCAN+rVV10's value.", "zero_point_term_to_add_eV": {"r²SCAN+rVV10": -0.11}}, {"quantity": "reverse barrier", "definition": "The energy of the saddle less that of the path's end.", "eV": {"r²SCAN+rVV10": 1.31, "HSE06-D3(BJ)": 1.45, "rev-vdW-DF2": 1.3, "RPBE": 1.51, "ωB97M-V": 1.48}, "agreement": "The slab's 4 methods with dispersion span 0.18 eV, or 14% of r²SCAN+rVV10's value.", "zero_point_term_to_add_eV": {"r²SCAN+rVV10": -0.13}}, {"quantity": "reaction energy", "definition": "The energy of the products apart less that of the surface before the step. It's negative where the step releases energy. The surface after was relaxed from this path's end, and may not be in its lowest form.", "eV": {"r²SCAN+rVV10": -0.03, "HSE06-D3(BJ)": -0.06, "rev-vdW-DF2": -0.07, "RPBE": -0.52, "ωB97M-V": -0.01}, "agreement": "The slab's 4 methods with dispersion agree on the sign, and span 0.06 eV.", "zero_point_term_to_add_eV": {"r²SCAN+rVV10": -0.02}}, {"quantity": "reaction energy before anything leaves", "definition": "The energy of the path's end less that of the surface before the step.", "eV": {"r²SCAN+rVV10": -0.27, "HSE06-D3(BJ)": -0.35, "rev-vdW-DF2": -0.28, "RPBE": -0.4, "ωB97M-V": -0.27}, "agreement": "The slab's 4 methods with dispersion agree on the sign, and span 0.08 eV, or 30% of r²SCAN+rVV10's value. RPBE, without dispersion, has the same sign as r²SCAN+rVV10.", "zero_point_term_to_add_eV": {"r²SCAN+rVV10": 0.01}}, {"quantity": "desorption energy of what leaves", "definition": "The energy of the products apart less that of the path's end. It includes the surface's relaxation afterwards, and no barrier to it was searched for.", "eV": {"r²SCAN+rVV10": 0.24, "HSE06-D3(BJ)": 0.29, "rev-vdW-DF2": 0.21, "RPBE": -0.12, "ωB97M-V": 0.26}, "agreement": "The slab's 4 methods with dispersion agree on the sign, and span 0.08 eV, or 33% of r²SCAN+rVV10's value. RPBE, without dispersion, has the opposite sign to r²SCAN+rVV10.", "zero_point_term_to_add_eV": {"r²SCAN+rVV10": -0.03}}], "rate_constants": {"about": "log₁₀ of rates in s⁻¹ over one saddle at one site, by harmonic transition-state theory. Each takes its method's energies, and r²SCAN+rVV10's quantum vibrations of the atoms that the zero-point terms cover, with those under 50 cm⁻¹ raised to that. The spread is that of the methods with dispersion. It isn't the whole error, since tunnelling, other paths, anharmonic motion and the other atoms' entropy are left out. None is given where a barrier is too low for the theory, or from a molecule that the method binds by under 3kT. They haven't been checked against measurements, and aren't rates of growth or etching.", "tables": [{"of": "From the surface before the step over the saddle.", "rates": [{"celsius": 100, "log10_per_second": {"r²SCAN+rVV10": 0.1, "HSE06-D3(BJ)": -0.6, "rev-vdW-DF2": 0.4, "RPBE": -0.8, "ωB97M-V": -2.2}, "spread_in_decades": 2.6}, {"celsius": 200, "log10_per_second": {"r²SCAN+rVV10": 2.8, "HSE06-D3(BJ)": 2.3, "rev-vdW-DF2": 3.0, "RPBE": 2.1, "ωB97M-V": 1.0}, "spread_in_decades": 2.0}, {"celsius": 300, "log10_per_second": {"r²SCAN+rVV10": 4.5, "HSE06-D3(BJ)": 4.1, "rev-vdW-DF2": 4.7, "RPBE": 3.9, "ωB97M-V": 3.0}, "spread_in_decades": 1.7}, {"celsius": 400, "log10_per_second": {"r²SCAN+rVV10": 5.8, "HSE06-D3(BJ)": 5.4, "rev-vdW-DF2": 6.0, "RPBE": 5.3, "ωB97M-V": 4.5}, "spread_in_decades": 1.5}]}, {"of": "Backwards from the path's end over the saddle. The molecule can desorb instead, so this doesn't rank gases by how readily they react.", "rates": [{"celsius": 100, "log10_per_second": {"r²SCAN+rVV10": -4.4, "HSE06-D3(BJ)": -6.3, "rev-vdW-DF2": -4.3, "RPBE": null, "ωB97M-V": -6.8}, "spread_in_decades": 2.5}, {"celsius": 200, "log10_per_second": {"r²SCAN+rVV10": -1.1, "HSE06-D3(BJ)": -2.5, "rev-vdW-DF2": -0.9, "RPBE": null, "ωB97M-V": -2.9}, "spread_in_decades": 2.0}, {"celsius": 300, "log10_per_second": {"r²SCAN+rVV10": 1.1, "HSE06-D3(BJ)": 0.0, "rev-vdW-DF2": 1.3, "RPBE": null, "ωB97M-V": -0.4}, "spread_in_decades": 1.7}, {"celsius": 400, "log10_per_second": {"r²SCAN+rVV10": 2.7, "HSE06-D3(BJ)": 1.7, "rev-vdW-DF2": 2.8, "RPBE": null, "ωB97M-V": 1.4}, "spread_in_decades": 1.4}]}]}, "notes": ["A separate search over sites and conformers found no product of this equation alone that lies more than 0.05 eV below this path's."], "states": {"about": "All of these are r²SCAN+rVV10's, unless a key names another method. An atom's number is its place in the cell, and a bonded neighbour is any atom within about 1.3 times the sum of the covalent radii, which at a saddle can be a mere contact. Energies count from the surface before the step, with any arriving gas far away. An imaginary wavenumber is from DFT's curvature along a direction that the optimiser's model gave, so its size is a lower limit. A slab's gap and edges are those of the whole thin slab at its k-points, surface states and underside included, so they aren't the material's own. Where a molecule has no bound empty level, its LUMO is a state of its box. The dipole is the whole cell's, and is positive where its positive end is on top.", "in_order": [{"state": "the surface before the step", "is": "a minimum", "energy_eV": 0.0, "lengths_Å": {"H141–C155": 2.86, "O122–H141": 0.97, "Al153–C155": 1.97}, "bonded_neighbours_Å": {"O122": "H141 0.97, Al153 1.88, Al108 1.90, Al101 2.13", "H141": "O122 0.97", "Al153": "O114 1.73, O133 1.74, O122 1.88, C155 1.97", "C155": "H159 1.10, H160 1.10, C154 1.54, Al153 1.97"}, "bader_charges_e": {"O122": -1.5, "H141": 0.6, "Al153": 2.52, "C155": -0.63}, "gap_eV": {"r²SCAN+rVV10": 4.88, "HSE06-D3(BJ)": 5.49}, "band_edges_from_the_vacuum_eV": {"r²SCAN+rVV10": {"highest_filled": -5.65, "lowest_empty": -0.78}, "HSE06-D3(BJ)": {"highest_filled": -6.32, "lowest_empty": -0.83}}, "dipole_e_Å": 0.56}, {"state": "the path's start", "is": "a minimum", "energy_eV": 0.0, "lengths_Å": {"H141–C155": 2.88, "O122–H141": 0.97, "Al153–C155": 1.97}}, {"state": "the saddle", "is": "a saddle", "energy_eV": 1.04, "lengths_Å": {"H141–C155": 1.47, "O122–H141": 1.22, "Al153–C155": 2.13}, "angles_deg": {"O122–H141–C155": 153, "Al153–C155–H141": 55}, "imaginary_wavenumber_per_cm": 1282, "bonded_neighbours_Å": {"O122": "H141 1.22, Al153 1.79, Al108 1.84, Al101 1.97", "H141": "O122 1.22, Al153 1.75", "Al153": "O114 1.70, O133 1.71, O122 1.79, H141 1.75, C155 2.13", "C155": "H160 1.10, H159 1.10, C154 1.53, Al153 2.13"}, "bader_charges_e": {"O122": -1.58, "H141": 0.45, "Al153": 2.55, "C155": -0.56}, "gap_eV": {"r²SCAN+rVV10": 5.02, "HSE06-D3(BJ)": 5.69}, "dipole_e_Å": 0.8}, {"state": "the path's end", "is": "a minimum", "energy_eV": -0.27, "lengths_Å": {"H141–C155": 1.09, "O122–H141": 2.63, "Al153–C155": 3.68}, "bonded_neighbours_Å": {"O122": "Al153 1.73, Al108 1.79, Al101 1.89", "H141": "C155 1.09", "Al153": "O114 1.73, O122 1.73, O133 1.74, O93 2.27, O79 2.28, O86 2.29", "C155": "H160 1.09, H159 1.09, H141 1.09, C154 1.52"}, "bader_charges_e": {"O122": -1.71, "H141": 0.0, "Al153": 2.57, "C155": 0.05}, "gap_eV": {"r²SCAN+rVV10": 5.37, "HSE06-D3(BJ)": 6.1}, "dipole_e_Å": 0.41, "other_bonds_since_the_reactants": "O79–Al153, O86–Al153 and O93–Al153 formed"}, {"state": "the surface after the step", "is": "a minimum", "bonded_neighbours_Å": {"O122": "Al153 1.72, Al108 1.79, Al101 1.89", "Al153": "O122 1.72, O114 1.73, O133 1.74, O93 2.28, O79 2.28, O86 2.29"}, "bader_charges_e": {"O122": -1.71, "Al153": 2.57}, "gap_eV": {"r²SCAN+rVV10": 5.36, "HSE06-D3(BJ)": 6.11}, "band_edges_from_the_vacuum_eV": {"r²SCAN+rVV10": {"highest_filled": -6.06, "lowest_empty": -0.7}, "HSE06-D3(BJ)": {"highest_filled": -6.83, "lowest_empty": -0.72}}, "dipole_e_Å": 0.44, "other_bonds_since_the_reactants": "O79–Al153, O86–Al153 and O93–Al153 formed"}, {"state": "the leaving gas", "is": "a molecule of C₂H₆", "lengths_Å": {"H141–C155": 1.09}, "bonded_neighbours_Å": {"H141": "C155 1.09", "C155": "H160 1.09, H159 1.09, H141 1.09, C154 1.52"}, "bader_charges_e": {"H141": -0.02, "C155": 0.06}, "homo_lumo_gap_eV": {"r²SCAN+rVV10": 8.36, "HSE06-D3(BJ)": 8.75}}]}, "structures": {"about": "Positions in Å of the reacting groups and the atoms that hold them, with the vacuum along +z. The slab is periodic in its plane, so two bonded atoms may be printed a cell apart. The minima and saddles are r²SCAN+rVV10's.", "the path's start": "O79 -1.51 7.91 10.48; O86 0.20 5.62 10.45; O93 1.28 8.27 10.46; Al101 0.95 9.88 11.31; Al108 -1.85 9.36 11.69; O114 1.51 6.67 12.58; O122 -0.31 8.88 12.70; O133 -1.30 6.22 12.61; H141 -0.25 9.50 13.43; Al153 0.01 7.13 13.30; C154 -1.50 7.73 15.75; C155 -0.12 7.29 15.26; H156 -1.78 8.72 15.36; H157 -2.28 7.03 15.42; H158 -1.59 7.80 16.84; H159 0.13 6.32 15.73; H160 0.65 7.98 15.65", "the saddle": "O79 -1.52 7.89 10.48; O86 0.21 5.63 10.47; O93 1.29 8.27 10.46; Al101 0.91 9.87 11.37; Al108 -1.83 9.37 11.71; O114 1.55 6.66 12.60; O122 -0.29 8.92 12.61; O133 -1.31 6.19 12.65; H141 -0.22 8.76 13.82; Al153 0.01 7.21 13.04; C154 -1.53 7.88 15.68; C155 -0.14 7.94 15.04; H156 -2.11 8.78 15.45; H157 -2.09 7.02 15.31; H158 -1.50 7.79 16.77; H159 0.44 7.04 15.30; H160 0.46 8.74 15.48", "the path's end": "O79 -1.46 7.85 10.51; O86 0.21 5.71 10.52; O93 1.23 8.23 10.52; Al101 0.88 9.88 11.45; Al108 -1.81 9.40 11.78; O114 1.56 6.67 12.59; O122 -0.28 8.93 12.59; O133 -1.31 6.21 12.59; H141 -0.70 8.00 15.02; Al153 -0.01 7.27 12.17; C154 -1.95 6.42 15.84; C155 -0.67 7.24 15.79; H156 -2.83 7.06 16.00; H157 -2.09 5.88 14.90; H158 -1.94 5.69 16.65; H159 0.19 6.60 15.58; H160 -0.48 7.74 16.75"}, "run_times": ["search for the lowest product with the learned potential PET-MAD and D3(BJ), 3 runs (160 to 176 atoms): 370 to 635 s each on 16 vCPUs (AMD EPYC, Intel Xeon).", "first guesses at the step's saddles with the learned potential PET-MAD and D3(BJ), 3 runs (160 to 176 atoms): 624 to 782 s each on 16 vCPUs (AMD EPYC, Intel Xeon).", "relaxations with a learned potential, and not DFT, 3 runs (152 to 168 atoms): 11 to 51 s each on one shared H100.", "checks of the proposed structures with the learned potential PET-MAD and D3(BJ), 4 runs (160 to 176 atoms): 42 to 109 s each on 8 vCPUs (AMD EPYC, Intel Xeon).", "r²SCAN+rVV10 relaxation in our DFT code, with the learned potential PET-MAD choosing the steps, 18 runs (152 to 168 atoms): 35 to 183 s each on 16 vCPUs (AMD EPYC, Intel Xeon).", "r²SCAN+rVV10 single point in our DFT code, with a search for lower electronic states, 22 runs (152 to 168 atoms): 39 to 209 s each on 16 vCPUs (AMD EPYC, Intel Xeon).", "r²SCAN+rVV10 relaxation of a molecule in our DFT code, with the learned potential PET-MAD choosing the steps, 3 runs (8 to 22 atoms): 14 to 64 s each on 8 vCPUs (AMD EPYC).", "r²SCAN+rVV10 single point of a molecule in our DFT code, with a search for lower electronic states, 3 runs (8 to 22 atoms): 16 to 40 s each on 8 vCPUs (AMD EPYC).", "relaxations with the learned potential PET-MAD and D3(BJ), 3 runs (152 to 168 atoms): 59 to 356 s each on 16 vCPUs (AMD EPYC, Intel Xeon).", "search for the step's paths with the learned potential PET-MAD and D3(BJ) (160 atoms): 5,184 s on 16 vCPUs (Intel Xeon).", "searches for saddles and their ends with a learned potential, and not DFT, 3 runs (160 atoms): 19 to 138 s each on one shared H100.", "turning groups about their bonds, with no energies: 3 s on 4 vCPUs (Intel Xeon).", "r²SCAN+rVV10 search for saddles and their ends in our DFT code, with the learned potential PET-MAD choosing the steps (160 atoms): 1,922 s on 16 vCPUs (Intel Xeon).", "rev-vdW-DF2 single point of a molecule in our DFT code, with a search for lower electronic states (8 atoms): 41 s on 8 vCPUs (Intel Xeon).", "RPBE single point of a molecule in our DFT code, with a search for lower electronic states (8 atoms): 6 s on 8 vCPUs (AMD EPYC).", "HSE06-D3(BJ) single point of a molecule in our DFT code, with a search for lower electronic states (8 atoms): 53 s on 8 vCPUs (Intel Xeon).", "ωB97M-V single point of a molecule in our DFT code, with a search for lower electronic states (8 atoms): 99 s on 8 vCPUs (Intel Xeon).", "rev-vdW-DF2 single point in our DFT code, with a search for lower electronic states (160 atoms): 130 s on 16 vCPUs (Intel Xeon).", "RPBE single point in our DFT code, with a search for lower electronic states (160 atoms): 109 s on 16 vCPUs (Intel Xeon).", "HSE06-D3(BJ) single point in our DFT code, with a search for lower electronic states (160 atoms): 14 s on one H100.", "ωB97M-V single point in our DFT code, with a search for lower electronic states (160 atoms): 21 s on one H100.", "rev-vdW-DF2 single points on 3 structures in our DFT code, with a search for lower electronic states (160 atoms): 184 s on 16 vCPUs (Intel Xeon).", "RPBE single points on 3 structures in our DFT code, with a search for lower electronic states (160 atoms): 261 s on 16 vCPUs (Intel Xeon).", "HSE06-D3(BJ) single points on 3 structures in our DFT code, with a search for lower electronic states (160 atoms): 63 s on one H100.", "ωB97M-V single points on 3 structures in our DFT code, with a search for lower electronic states (160 atoms): 83 s on one H100.", "r²SCAN+rVV10 force constants by finite differences in our DFT code, 4 runs (152 to 160 atoms): 243 to 1,898 s each on 16 vCPUs (AMD EPYC, Intel Xeon).", "r²SCAN+rVV10 force constants by finite differences in our DFT code (8 atoms): 240 s on 8 vCPUs (Intel Xeon)."]}